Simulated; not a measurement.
{"formula": "AuIrTe2", "space_group": "R-3m", "property": "refractive index and optical absorption", "method": {"name": "r²SCAN+rVV10 by independent particles, moved to HSE06's gap, without excitons, local fields, phonons or spin–orbit coupling", "program": "dft", "known_error": "In our tests on 54 crystals with direct gaps over 1.2 eV, it missed the refractive index measured below the gap by 3% on average, while Abbe numbers were about a quarter too high, and absorption near the edge was often only half the measured."}, "notes": ["The onsets share the error of HSE06's gap. In our tests on nine compounds of Pd, Pt or Ir without moments, none an oxide, fluoride or chloride, HSE06 missed the measured gap by 0.3 eV on average, either way.", "Coordinates of k are in the reciprocal axes of the conventional cell.", "The remaining notes are on the crystal's structure and ground state.", "Without spin–orbit coupling, a narrow gap in r²SCAN+rVV10 of a compound of Sb, Te, Hg or Tl can be too wide as well as too narrow.", "With spin–orbit coupling a gap in r²SCAN+rVV10 is usually too narrow, so it needn't be nearer the real one than the gap without."], "caution": "Some of these results are doubtful; see the notes after them.", "values": {"refractive_index_at_long_wavelengths": 3.38, "electronic_permittivity": 11.4, "refractive_index_at_589_nm": 4.61, "refractive_index_at_589_nm_by_polarisation": {"across c": 4.3, "along c": 5.18}, "birefringence_at_long_wavelengths": 0.307, "birefringence_at_589_nm": 0.881, "abbe_number": null, "onset_of_direct_absorption_at_1_per_μm_eV": 1.94, "onset_above_band_gap_eV": 1.21, "onset_of_direct_absorption_at_10_per_μm_eV": 2.03, "direct_absorption_at_589_nm_per_μm": 15, "efficiency_of_an_ideal_solar_cell_0.5_μm_thick_by_direct_absorption_percent": 6.2}, "structure": {"cell": {"a": 3.989, "c": 23.327}, "sites": [["Au", "3a", 0, 0, 0], ["Ir", "3b", 0, 0, 0.5], ["Te", "6c", 0, 0, 0.1105]], "relaxed_in": "r²SCAN+rVV10", "starting_structure": "a calculated one from the Alexandria database"}, "ground_state": {"method": "r²SCAN+rVV10", "program": "dft", "energy_above_hull_meV_per_atom": 124, "magnetic_order": "none"}, "notes_on_the_results": {"notes": ["Every transition is moved up by 0.59 eV, which makes the least direct gap 1.94 eV, as in HSE06. The band gap in HSE06 is 0.73 eV, and without phonons nothing is absorbed between the two.", "The transition across r²SCAN+rVV10's least direct gap, at a point near k = (0.03, 0.25, 0.78), is allowed: its Kane energy 2|p|²/m is 1.23 eV, as a mean over polarisations (0.58 across c and 2.5 along c).", "Up to 9 eV, the mean ε₂, smoothed by 0.1 eV, has peaks of 15 at 3.3 eV, 15 at 4.5 eV and 5.5 at 8.2 eV.", "Light of 589 nm lies above the direct gap, so the index there is the real part of a complex one, which we haven't tested and which can change fast with the wavelength. The mean index doesn't rise from 656 nm to 486, where it is 4.26 and 4.02, so it has no Abbe number.", "Sunlight (AM1.5G) offers 58.8 mA/cm² above the band gap of 0.73 eV, of which a film 500 nm thick on a mirror, with no reflection at its front, absorbs 16.0 by direct transitions. With only the radiative loss of a perfect absorber with that gap, a film's efficiency would be 6.2%. With so indirect a gap a real film also absorbs with a phonon's help, as silicon does, and could be far more efficient.", "Spin–orbit coupling, which is left out, narrows the least direct gap by 0.18 eV, and may move the onsets by as much. A solar cell's efficiency could be far from this one.", "The remaining notes are on the crystal's structure and ground state.", "Spin–orbit coupling takes the ground state's density of states at the Fermi level from 0.00 to 0.02 per eV per atom."]}, "run_times": {"this_property": ["HSE06 single point with band energies (4 atoms, 196 k-points, bands at 3 k-points): 18 s on 16 vCPUs (AMD EPYC).", "HSE06 single point (4 atoms, 196 k-points): 12 s on 16 vCPUs (AMD EPYC).", "r²SCAN+rVV10 single point with independent-particle optics (4 atoms, 392 k-points, 59 bands, k·p interpolation between the k-points): 19 s on 4 vCPUs (AMD EPYC).", "r²SCAN+rVV10 single point with independent-particle optics (4 atoms, 392 k-points, 1 k-point for the optics, 12 empty bands): 12 s on 4 vCPUs (AMD EPYC).", "Together these used 10 vCPU-minutes."]}}